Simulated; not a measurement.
{"material": "amorphous SiO₂/largely crystalline HfO₂ with an oxide layer of Ce", "family": "dipole layers between amorphous silica and largely crystalline hafnia", "design": {"dopant": "Ce", "codopant": null, "share": 50}, "added_cations_1e14_per_cm2": {"Ce": 7.26}, "method": "Learned potentials made this structure. NEP89 quenched the two films, and PET-MAD relaxed them, and then, with every mass set to 25 u, melted the middle of the stack at 5000 K, held it at 3200 K for 4.5 ps, cooled it to 1400 K in 9 ps and then to 100 K, and relaxed it. r²SCAN at 500 eV (PAW, Γ point, dipole correction) then relaxed it for up to 12 steps, towards 0.12 eV/Å. Atoms tagged 0 stayed where the potentials put them, and those tagged 2 moved as one body. The undoped stacks' and crystalline oxides' values were calculated beforehand in the DFT code, with the same PAW files. A threshold shift is the vacuum step of a blank, which is the same stack with a layer of HfO₂, less this stack's.", "check_against_measurements": "This method missed its check: for six elements, differences between mean shifts were 0.32 V off, where 0.25 was allowed and predicting no change gives 0.44. That supports a large change's direction, and not its size. The other quantities are unchecked. No measured shift was compared for Ce.", "limits": "There is no silicon channel, gate metal or fixed charge, and the layer was put at the interface by hand. The potentials have no explicit long-range electrostatics. PET-MAD's energies favour large dipoles more than r²SCAN's do, so it probably exaggerates differences between layers. The slab's free faces can set its gap. The melt's height is fixed by an assumed volume for each oxide, which the added thickness mostly repeats.", "note": "This is one small glass. Its step scatters from glass to glass by 0.6 to 1.2 V, depending on the layer, so only the mean of many is a prediction. A state's shares are as the DFT code divides it among the atoms, and another division would give other shares.", "zero_of_the_shifts": "The blank only adds HfO₂ to HfO₂, which should shift nothing, yet its vacuum step lies 0.26 ± 0.05 V from that of the stack with no layer, for an unknown cause. So the zero of these shifts is unsure by about that much, and those from the blank were mostly more negative than the measured ones.", "threshold_shift_of_all_cells_V": {"mean": -0.481, "standard_error": 0.057, "cells": 124, "mean_from_the_stack_with_no_layer": -0.22}, "r2SCAN": {"vacuum_step_hafnia_less_silica_eV": -0.904, "slab_gap_eV": 1.328, "highest_filled_state_shares": {"O": 0.95, "Si": 0.0, "Hf": 0.04, "Ce": 0.0}, "lowest_empty_state_shares": {"O": 0.04, "Si": 0.0, "Hf": 0.0, "Ce": 0.96}, "threshold_shift_V": -0.012, "largest_force_left_eV_per_angstrom": 0.116, "dopants": {"Ce": {"effective_coordination_number": 5.29, "oxygen_bond_angstrom": 2.248, "share_of_its_oxygens_on_Si": 0.51, "share_of_its_oxygens_on_Hf": 0.54}}, "Si_O_Si_bridges": 37, "oxygens_on_one_Si": 22, "O_O_bonds": 0}, "structure_from_the_learned_potentials": {"cell_angstrom": [10.5, 10.5, 30.0], "elements": "O O O O O O O O O O Si O O Si O Si O Si Si Si O O Si O Si Si O O O O O O O O O Si Si Si Si O O O O Si Si Si Si O O O O O O Si O Si Si Si O Si Si O O O Si O O O O O O O O O Hf O O Hf O O O O Hf Hf O Hf Hf O O O O O O O Hf Hf Hf O O O Hf O O O O Hf O O O O O Hf Hf O O O O Hf O O O Hf Hf O O Hf Hf O O O Hf O Hf O O Hf Hf O Hf O Hf O O O Ce Ce Ce O Ce O Ce O O Ce O O O O Ce O O O O O Ce O O O", "tags": "111111010110011001101100110001111110100000001100101011010100010101000000212212122222111121121111122112211112221212222211212122112222211111212211111111111111111111111111", "positions_angstrom": [[7.551, 10.159, 14.72], [2.93, 2.172, 11.179], [9.241, 10.051, 10.914], [3.452, 6.743, 13.109], [9.91, 4.386, 13.423], [7.484, 6.109, 12.994], [4.453, 9.65, 6.944], [5.416, 5.254, 15.072], [8.537, 1.467, 6.495], [8.225, 7.14, 10.685], [3.312, 5.493, 12.082], [7.376, 3.233, 5.182], [0.946, 4.693, 7.184], [0.515, 6.194, 16.923], [5.814, 0.218, 10.826], [6.876, 3.673, 9.106], [5.668, 2.308, 6.707], [4.186, 1.164, 15.235], [1.477, 2.105, 10.49], [7.638, 4.477, 6.223], [7.566, 4.664, 10.165], [6.98, 2.129, 9.601], [7.037, 1.801, 5.967], [3.736, 7.984, 9.003], [4.4, 4.217, 14.372], [10.305, 10.265, 9.739], [4.227, 7.091, 6.596], [0.634, 2.072, 6.775], [2.06, 8.692, 7.077], [8.122, 7.654, 15.353], [4.466, 7.214, 17.453], [1.818, 4.907, 12.143], [4.33, 4.301, 12.709], [1.144, 0.516, 10.299], [10.033, 5.312, 11.078], [10.15, 5.696, 7.208], [7.118, 7.23, 11.89], [1.544, 3.213, 7.513], [5.978, 0.838, 9.354], [6.539, 0.26, 5.59], [0.088, 8.867, 8.91], [5.784, 6.479, 8.572], [7.687, 3.846, 7.721], [4.573, 2.698, 7.833], [10.31, 1.608, 14.913], [4.756, 6.93, 9.802], [0.469, 8.68, 7.328], [9.09, 5.178, 6.082], [5.707, 7.372, 11.058], [5.279, 3.87, 8.748], [7.964, 4.321, 19.15], [10.352, 9.984, 6.552], [0.385, 2.838, 11.442], [7.042, 8.6, 14.541], [9.738, 0.863, 8.682], [0.298, 4.332, 12.092], [5.798, 6.813, 6.965], [8.826, 5.732, 10.146], [4.536, 1.378, 8.789], [9.944, 0.983, 7.082], [3.575, 8.362, 7.414], [0.133, 4.742, 17.626], [6.461, 5.6, 6.136], [4.697, 2.632, 14.609], [6.073, 9.755, 6.807], [3.771, 5.844, 10.547], [9.519, 5.755, 8.701], [6.605, 8.215, 6.655], [3.15, 3.108, 7.172], [6.627, 10.364, 8.222], [1.504, 2.949, 9.101], [10.481, 7.232, 6.81], [4.636, 1.364, 23.0], [3.062, 7.979, 20.257], [1.134, 8.085, 24.39], [1.132, 9.339, 22.807], [2.56, 2.69, 20.796], [6.383, 5.5, 23.29], [10.432, 7.61, 17.512], [1.136, 6.613, 23.002], [6.382, 4.126, 24.76], [8.13, 9.341, 22.807], [9.884, 5.502, 23.29], [4.636, 2.833, 24.392], [3.983, 0.396, 13.824], [4.234, 3.833, 20.622], [1.098, 4.527, 20.601], [2.648, 4.365, 18.986], [8.133, 6.616, 23.0], [6.795, 9.402, 17.532], [2.972, 5.376, 21.237], [1.137, 4.087, 22.81], [8.456, 8.282, 19.668], [2.972, 8.966, 16.142], [3.28, 6.366, 18.939], [1.211, 1.236, 20.26], [7.487, 0.619, 16.563], [2.886, 1.686, 24.818], [2.883, 4.126, 24.768], [10.401, 2.914, 20.254], [8.814, 5.621, 14.529], [9.879, 1.687, 24.817], [2.886, 6.937, 24.818], [4.193, 10.088, 18.74], [5.865, 2.718, 20.664], [4.816, 9.21, 17.131], [5.543, 8.328, 15.097], [6.383, 9.377, 24.765], [8.134, 1.369, 22.992], [4.634, 6.615, 22.998], [2.778, 0.09, 21.196], [9.881, 0.251, 23.291], [8.492, 8.188, 17.513], [6.382, 6.934, 24.817], [9.884, 6.937, 24.816], [4.64, 9.34, 22.805], [4.631, 4.088, 22.809], [2.883, 0.251, 23.29], [7.137, 2.394, 17.421], [5.382, 0.515, 16.118], [1.133, 1.364, 23.007], [4.466, 9.502, 20.612], [4.635, 8.085, 24.39], [1.116, 9.809, 19.253], [2.884, 9.378, 24.759], [8.134, 2.835, 24.386], [7.693, 3.3, 20.819], [5.693, 7.947, 20.235], [8.134, 4.093, 22.804], [6.388, 1.684, 24.815], [8.133, 8.085, 24.391], [9.882, 4.128, 24.761], [6.386, 0.248, 23.289], [5.073, 5.33, 19.291], [2.937, 1.316, 16.235], [6.916, 6.558, 19.863], [8.162, 10.18, 20.455], [0.794, 2.799, 15.4], [1.134, 2.836, 24.394], [7.285, 6.577, 17.901], [2.885, 5.498, 23.295], [9.879, 9.378, 24.762], [9.992, 5.533, 21.248], [6.326, 10.455, 21.154], [2.298, 3.428, 16.867], [0.903, 8.169, 20.658], [4.654, 1.644, 12.218], [8.128, 4.562, 16.009], [6.265, 4.518, 17.176], [6.674, 1.942, 12.745], [9.316, 2.981, 17.947], [2.967, 4.664, 14.979], [0.488, 0.158, 15.276], [3.572, 6.987, 15.234], [4.426, 3.603, 17.171], [6.626, 5.193, 21.269], [2.159, 6.225, 17.047], [1.231, 6.428, 19.58], [8.08, 0.486, 12.433], [7.187, 8.592, 12.859], [0.048, 6.196, 15.383], [9.048, 1.804, 15.942], [1.057, 1.714, 18.234], [8.226, 1.541, 19.757], [1.254, 10.142, 17.09], [9.143, 10.146, 17.486], [9.689, 1.405, 13.438], [10.026, 0.09, 21.174]]}, "structure_after_r2SCAN": {"cell_angstrom": [10.5, 10.5, 30.0], "elements": "O O O O O O O O O O Si O O Si O Si O Si Si Si O O Si O Si Si O O O O O O O O O Si Si Si Si O O O O Si Si Si Si O O O O O O Si O Si Si Si O Si Si O O O Si O O O O O O O O O Hf O O Hf O O O O Hf Hf O Hf Hf O O O O O O O Hf Hf Hf O O O Hf O O O O Hf O O O O O Hf Hf O O O O Hf O O O Hf Hf O O Hf Hf O O O Hf O Hf O O Hf Hf O Hf O Hf O O O Ce Ce Ce O Ce O Ce O O Ce O O O O Ce O O O O O Ce O O O", "tags": "111111010110011001101100110001111110100000001100101011010100010101000000212212122222111121121111122112211112221212222211212122112222211111212211111111111111111111111111", "positions_angstrom": [[7.415, 10.147, 14.632], [2.799, 2.235, 11.236], [9.181, 10.029, 10.884], [3.345, 6.745, 12.985], [9.858, 4.37, 13.388], [7.419, 6.078, 12.914], [4.453, 9.65, 6.944], [5.307, 5.249, 14.983], [8.537, 1.467, 6.495], [8.14, 7.171, 10.608], [3.236, 5.473, 11.983], [7.376, 3.233, 5.182], [0.946, 4.693, 7.184], [0.398, 6.228, 16.834], [5.827, 0.209, 10.82], [6.876, 3.673, 9.106], [5.668, 2.308, 6.707], [4.041, 1.146, 15.089], [1.382, 2.118, 10.486], [7.638, 4.477, 6.223], [7.562, 4.661, 10.166], [6.976, 2.128, 9.606], [7.037, 1.801, 5.967], [3.736, 7.984, 9.003], [4.289, 4.216, 14.282], [10.276, 10.254, 9.741], [4.227, 7.091, 6.596], [0.634, 2.072, 6.775], [2.06, 8.692, 7.077], [8.013, 7.653, 15.257], [4.333, 7.202, 17.307], [1.758, 4.858, 12.064], [4.274, 4.313, 12.624], [1.096, 0.518, 10.328], [9.978, 5.426, 11.111], [10.15, 5.696, 7.208], [7.05, 7.206, 11.826], [1.544, 3.213, 7.513], [5.978, 0.838, 9.354], [6.539, 0.26, 5.59], [0.088, 8.867, 8.91], [5.784, 6.479, 8.572], [7.687, 3.846, 7.721], [4.573, 2.698, 7.833], [10.134, 1.593, 14.762], [4.716, 6.897, 9.771], [0.469, 8.68, 7.328], [9.09, 5.178, 6.082], [5.62, 7.331, 11.052], [5.279, 3.87, 8.748], [7.821, 4.333, 18.936], [10.352, 9.984, 6.552], [0.228, 2.878, 11.336], [6.928, 8.588, 14.444], [9.738, 0.863, 8.682], [0.218, 4.348, 12.039], [5.798, 6.813, 6.965], [8.788, 5.767, 10.125], [4.536, 1.378, 8.789], [9.944, 0.983, 7.082], [3.575, 8.362, 7.414], [0.011, 4.782, 17.54], [6.461, 5.6, 6.136], [4.55, 2.625, 14.499], [6.073, 9.755, 6.807], [3.711, 5.793, 10.45], [9.519, 5.755, 8.701], [6.605, 8.215, 6.655], [3.15, 3.108, 7.172], [6.627, 10.364, 8.222], [1.504, 2.949, 9.101], [10.481, 7.232, 6.81], [4.447, 1.328, 22.794], [2.909, 7.987, 20.043], [0.945, 8.049, 24.184], [0.942, 9.302, 22.601], [2.38, 2.666, 20.602], [6.194, 5.464, 23.084], [10.297, 7.627, 17.431], [0.947, 6.577, 22.796], [6.193, 4.089, 24.554], [7.941, 9.304, 22.601], [9.694, 5.466, 23.084], [4.447, 2.797, 24.186], [3.868, 0.406, 13.667], [4.073, 3.793, 20.441], [0.906, 4.509, 20.41], [2.488, 4.341, 18.801], [7.944, 6.58, 22.794], [6.648, 9.411, 17.458], [2.811, 5.357, 21.024], [0.948, 4.051, 22.604], [8.321, 8.249, 19.53], [2.85, 8.975, 16.009], [3.153, 6.342, 18.806], [1.028, 1.23, 20.076], [7.305, 0.622, 16.459], [2.696, 1.649, 24.612], [2.694, 4.09, 24.562], [10.212, 2.894, 20.044], [8.736, 5.606, 14.451], [9.69, 1.651, 24.611], [2.697, 6.901, 24.612], [4.032, 10.13, 18.575], [5.722, 2.71, 20.451], [4.68, 9.19, 17.024], [5.432, 8.306, 14.993], [6.194, 9.341, 24.559], [7.945, 1.332, 22.786], [4.445, 6.579, 22.792], [2.576, 0.034, 20.993], [9.692, 0.215, 23.085], [8.358, 8.192, 17.377], [6.193, 6.898, 24.611], [9.695, 6.9, 24.61], [4.451, 9.304, 22.599], [4.442, 4.052, 22.603], [2.694, 0.215, 23.084], [6.96, 2.437, 17.228], [5.221, 0.493, 15.989], [0.944, 1.327, 22.801], [4.312, 9.493, 20.43], [4.446, 8.049, 24.184], [0.966, 9.819, 19.043], [2.695, 9.342, 24.553], [7.945, 2.799, 24.18], [7.546, 3.314, 20.613], [5.52, 7.919, 20.024], [7.945, 4.056, 22.598], [6.199, 1.648, 24.609], [7.944, 8.049, 24.185], [9.693, 4.092, 24.555], [6.197, 0.212, 23.083], [4.92, 5.28, 19.096], [2.762, 1.296, 16.048], [6.839, 6.593, 19.725], [7.987, 10.204, 20.2], [0.576, 2.779, 15.33], [0.945, 2.8, 24.188], [7.131, 6.606, 17.76], [2.696, 5.462, 23.089], [9.69, 9.342, 24.556], [9.755, 5.455, 21.032], [6.162, 10.432, 20.937], [2.163, 3.428, 16.74], [0.771, 8.215, 20.453], [4.59, 1.713, 12.125], [8.088, 4.552, 15.942], [6.112, 4.532, 17.082], [6.579, 1.966, 12.733], [9.174, 3.029, 17.706], [2.847, 4.68, 14.85], [0.306, 0.126, 15.062], [3.45, 6.99, 15.112], [4.267, 3.56, 16.994], [6.456, 5.176, 21.063], [2.036, 6.247, 16.935], [1.079, 6.421, 19.448], [7.944, 0.467, 12.339], [7.113, 8.57, 12.781], [-0.05, 6.24, 15.287], [8.863, 1.743, 15.781], [0.909, 1.721, 18.053], [8.047, 1.559, 19.527], [1.117, 10.198, 16.893], [8.984, 10.157, 17.394], [9.546, 1.464, 13.273], [9.844, 0.07, 20.954]]}, "run_times": ["melt and quench of 2 cells with the learned potential PET-MAD, 64 runs (168 atoms): 2,114 to 5,692 s each on 4 vCPUs (AMD EPYC, Intel Xeon).", "r²SCAN relaxation, 128 runs (168 atoms): 595 to 18,327 s each on 16 vCPUs (AMD EPYC, Intel Xeon).", "HSE06 single point, 4 runs (168 atoms): 548 to 1,435 s each on 16 vCPUs (AMD EPYC, Intel Xeon)."]}